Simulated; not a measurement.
{"formula": "CeS2", "space_group": "Pnma", "property": "plasma frequency and Fermi velocity", "method": {"name": "r²SCAN", "program": "The DFT code and BoltzTraP2 26.3.1", "known_error": "In our tests on 28 metals, its plasma frequencies missed the measured ones by 13% in the median and were mostly too high, most of all in the magnets Fe and FeSn, at 1.7 and 2.6 times the measured."}, "notes": ["BoltzTraP2 interpolated the bands from 198 irreducible k-points. The sums over the Fermi surface are at 300 K, without spin–orbit coupling. The plasma frequency is Drude's, unscreened. All electrons are taken to have one mean free path λ, which isn't calculated. Correlations that make electrons heavier are left out.", "These are the figures of the magnetic order that is given, and can change much with that order.", "Where Ce's 4f states lie at the Fermi level, their correlation can make the real velocity and plasma frequency far lower.", "The remaining notes are on the crystal's structure and ground state.", "r²SCAN leaves the 4f electron of trivalent Ce at the Fermi level, which can make an insulator a metal. A partly filled 4f shell has several states in r²SCAN, and a calculation can end in one that is up to 0.1 eV per atom above the lowest.", "r²SCAN can give a metal moments that are too large, or that the real one lacks, and can choose the wrong order."], "caution": "Some of these results are doubtful; see the notes after them.", "structure": {"cell": {"a": 8.08, "b": 16.289, "c": 4.106}, "sites": [["Ce", "8d", 0.1293, 0.1115, 0.2197], ["S", "4c", 0.1018, 0.25, 0.6612], ["S", "4c", 0.3937, 0.25, 0.1459], ["S", "8d", 0.1252, 0.5671, 0.241]], "relaxed_in": "r²SCAN", "starting_structure": "a calculated one from the Materials Project"}, "values": {"plasma_frequency_eV": 0.26, "rms_fermi_velocity_1e5_m_per_s": 1.51, "resistivity_times_mean_free_path_1e-16_ohm_m2": null, "lowest_plasma_frequency_eV": 0.18, "highest_plasma_frequency_eV": 0.33, "resistivity_times_mean_free_path_along_best_axis_1e-16_ohm_m2": 957, "resistivity_times_mean_free_path_along_worst_axis_1e-16_ohm_m2": null, "spin_polarisation_of_current_percent": 100}, "ground_state": {"method": "r²SCAN", "program": "dft", "energy_above_hull_meV_per_atom": 7, "magnetic_order": "ferromagnetic", "kind_of_order_is_decided_in_this_method": false}, "notes_on_the_results": {"notes": ["The plasma frequency is 0.33 eV along a, 0.24 along c and 0.18 along b, with a root mean square of 0.26.", "The resistivity times λ is 957 × 10⁻¹⁶ Ω m² along a, 1900 along c and 3200 along b, with a harmonic mean of 1600. A product of over 999 isn't given as a value, since it is only rough, and the k-mesh's noise can make it far too low.", "The mean plasma frequency is 0.26 eV for the majority spin and 0.01 eV for the minority spin, which add in squares. In these sums the two spins have 0.02 and 0.00 states per eV and atom. With one relaxation time, the current's spin polarisation is 100%, in favour of the majority spin.", "A plasma frequency under 0.2 eV may be mostly the k-mesh's noise.", "In this method it has few carriers, whose number rests on a slight overlap of the bands, so these figures are only rough.", "The remaining notes are on the crystal's structure and ground state.", "The magnetic order is undecided, since the lowest states are too close to rank with confidence.", "The ground state's bands, in r²SCAN, touch or overlap only slightly, and that functional can close a real gap."]}, "run_times": {"this_property": ["r²SCAN single point with band energies, 5 runs (24 atoms, 180 k-points, spin-polarised): from 11 min (bands at 84 k-points) to 13 min (bands at 198 k-points) on 16 vCPUs (AMD EPYC), summing to 59 min.", "BoltzTraP2, band interpolation and Boltzmann transport, 3 runs (24 atoms, 12 bands): from 2 s (84 irreducible k-points) to 3 s (198 irreducible k-points) on 4 vCPUs (AMD EPYC), summing to 8 s.", "Together these used 16 vCPU-hours."]}}